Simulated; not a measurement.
{"formula": "Cu2InAlS4", "space_group": "I-42m", "property": "point defect", "of": {"defect": "Tb on In's site"}, "method": {"name": "r²SCAN supercell at one k-point, searched from several starting structures in PBEsol, corrected for its size, and set against HSE06's band edges, with the 4f electrons of Tb held in the core, as many as Tb³⁺ has", "program": "VASP 6.6.1, with our DFT code for the band edges and the permittivity, and pydefect 0.10.1 for the correction", "known_error": "This sort of defect wasn't checked systematically, but donors' levels deeper than 0.1 eV were 0.4 eV from measured ones on average, and anion vacancies' 0.6 eV; any level at which the 4f shell of Tb gains or loses an electron is missing, and so is any charge that needs one; formation energies were 0.5 eV off for Schottky and Frenkel pairs, nearly all in halides, and a like calculation of neutral oxygen vacancies was 0.8 eV off."}, "notes": ["Charges from +2 to −2 were calculated, in a supercell of 48 atoms whose images lie 10.1 Å apart. There, at one mean-value k-point, away from Γ, VASP relaxed 14 defect structures with PBEsol, and then, with r²SCAN, the best at each charge that the defect held. A relaxation stops, often at its first step in the second functional, once it is predicted to gain under 4 meV more in the first or 8 meV in the second, and that gain is counted. One that runs out of steps may have up to 50 meV left. The size correction (after Kumagai and Oba) uses a static permittivity of 8.7 to 9.8 by axis.", "The 4f electrons of Tb are held in the core, so any band edge, level or trapping that they would bring is left out.", "An electron that might trap itself beside it wasn't sought. Only the nearest neighbours are listed, so longer bonds may be left out.", "The remaining notes are on the crystal's structure and ground state.", "r²SCAN puts Cu's and Ag's filled d levels too high, so such a compound's gap is typically 0.6 to 1.1 eV too narrow, and can close."], "caution": "Some of these results are doubtful; see the notes after them.", "structure": {"cell": {"a": 5.416, "c": 10.739}, "sites": [["Cu", "4d", 0, 0.5, 0.25], ["In", "2a", 0, 0, 0], ["Al", "2b", 0, 0, 0.5], ["S", "8i", 0.2325, 0.2325, 0.3689]], "relaxed_in": "r²SCAN", "starting_structure": "a calculated one from the Alexandria database"}, "values": {"host_band_gap_eV": 1.76, "stable_charges": [0], "transition_levels": [], "formation_energy_with_fermi_level_at_valence_band_top_eV": {"0": 0.81}, "formation_energy_with_fermi_level_in_mid_gap_eV": 0.81, "growth_for_these_energies": {"favours_the_defect": "most", "chemical_potentials_from_elements_at_0_K_eV": {"Tb": -4.67, "In": -0.75}, "in_equilibrium_with": ["solid CuAlS₂ from the Materials Project", "solid TbCuS₂ from the Materials Project"]}}, "ground_state": {"method": "r²SCAN", "program": "our DFT code", "energy_above_hull_meV_per_atom": 4, "magnetic_order": "none"}, "notes_on_the_results": {"notes": ["Aligned by the mean electrostatic potential, HSE06's valence-band top lies 0.76 eV below r²SCAN's, and its conduction-band bottom 0.09 eV above r²SCAN's, whose gap is 0.91 eV with the supercell's settings. Unless it is said below, a deep level stays put while those edges move, so its depth changes by that edge's shift.", "The defect is neutral at every Fermi level, with no level in the gap.", "At a charge of 0, it has 4 S at 2.61 Å, where In had 4 S at 2.49 Å.", "These energies put the crystal 4 meV per atom above its competing phases of other formulas, which is within the functional's error, so it is taken as level with them, which narrows the chemical potentials' range or fixes them.", "With the Fermi level at the valence-band top, the formation energy is 5.35 eV at a charge of −2. By these runs that charge is never stable, and in a larger cell the defect may not keep it."]}, "run_times": {"this_property": ["Our DFT code, r²SCAN single point (8 atoms, 75 k-points): 8 s on 4 vCPUs (AMD EPYC).", "Our DFT code, HSE06 single point with band energies (8 atoms, 5×5×5 k-mesh, bands at 1 k-point): 44 s on 16 vCPUs (AMD EPYC).", "Our DFT code, r²SCAN single point with band energies (8 atoms, 147 k-points, bands at 4 k-points): 9 s on 4 vCPUs (AMD EPYC).", "Our DFT code, r²SCAN DFPT Γ-point phonons, permittivity and Born charges with their ground state (8 atoms, 147 k-points, 9×9×9 k-mesh for the density and further k-points of its own for the field's response): 49 s on 16 vCPUs (AMD EPYC).", "pydefect, finite-size charge corrections, 13 runs: 1 to 3 s each on 4 vCPUs (AMD EPYC), summing to 26 s.", "Its runs, timed or not, include those on the perfect crystal, and any on an element, but not those behind its hull of competing phases."]}}